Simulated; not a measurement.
{"property": "binding of a point defect to a dislocation", "host": "ZnTe", "host_structure": "zinc-blende", "dislocation": "perfect screw dislocation", "burgers_vector": "1/2⟨110⟩, 4.32 Å long", "line": "⟨110⟩", "form": "another bonding, which relaxed from the start 'glide set, reconstructed with a double period'", "defect": "F in place of Te", "series": ["Substitutes for Te, and its vacancy, at the perfect screw dislocation (glide set) in ZnTe, by defect", "F in place of Te at the dislocations of ZnTe, by dislocation"], "definition": "The defect's energy in the perfect crystal less that at its best place found at the core, each over the same cell without it, so that a positive value means attraction. The defect is defined by the atoms added and removed, and may take any shape. The main value has the Fermi level at the middle of each method's own gap, and on each side the charge that HSE06 makes stable there, among those found. The cores' own bands keep their filling.", "cell": "A periodic cell of 576 atoms, 17.3 Å long along the line, has two straight dislocations of opposite sign. Each lies 21 Å from the nearest other, and the cell was strained to cancel its mean stress, except along the line. They were begun undissociated, and the cell is too small for widely split partials. One dislocation takes the defect.", "method": "Plane-wave PAW DFT in our DFT code, at 0 K, with no vibrations or spin–orbit coupling. Every run has a cutoff of 330 eV (the middle of its fade, and below the program's default for many elements), with our DFT code's larger frozen core for Te, and Gaussian smearing of 0.01 eV. r²SCAN relaxed the structures, at its own lattice. The values in HSE06 and a dielectric-dependent r²SCAN hybrid (12.7% exact exchange, which is 1/ε∞ in r²SCAN) are single points on those. Each supercell's energy follows our DFT code's search for lower electronic states, magnetic ones included. The reference is a perfect supercell of 576 atoms with the same length along the line. Forces are under 0.02 eV/Å, at the k-point (¼, ¼, ¼). Charged cells have Kumagai and Oba's correction, with r²SCAN's static permittivity (a mean of 10.5), and the two cells are aligned by the potential at the atoms farthest from the cores. A charge counts only where our own test finds its carriers bound to the defect, and not spread through the cell or along a core. A carrier that only a hybrid's own relaxation would trap is missed.", "search": "At the core the learned potential PET-MAD made 56 relaxations, from unlike sites and from random leaps. At each charge of the main search another learned potential relaxed 36 starts. DFT relaxed 29 structures: the lowest of those and some sites picked for their strain or bonding, and at other charges its own lowest and some with a bond opened. The perfect crystal was searched likewise, with 11 in DFT.", "known_errors": "This kind of calculation missed its small check against measurements. In Si, r²SCAN binds neutral O 44% and neutral B 90% more strongly than measured, and neutral Au 53% more weakly, though measurements average over sites. A weaker check of sites, mostly against images of nitride alloys, passed with 9 of 10: in eight cases in GaN, AlN and diamond (four from one experiment) r²SCAN puts the solute on the observed side of the core, as its size alone would, and in GaN it picks the dislocation that gathers more Al, but not the one that gathers more Mg. Binding energies in other hosts, and the charge levels, are unchecked. In 15 repeats, a cell with 1.8 times the atoms changed r²SCAN's binding by 0.025 eV (3%) on average, and by up to 0.08 eV (20%) for a charged dopant in GaAs. In 5, a longer line changed it by 0.016 eV (1%) on average. In 29 random cases, two searches from different seeds, one twice as wide and neither with exchanges of atoms, gave main values within 0.05 eV in 25. For a vacancy and an interstitial in SiC they differed by 0.6 and 0.7 eV (19 and 66%). In 6 cases the energy at some charge differed by over 0.1 eV, so the other charges and the levels are less sure. On 67 bindings in 14 semiconductors, r²SCAN in VASP differed by 0.024 eV (2%) on average, and at most by 0.18 eV (43%), for Cu in InP. That leaves out five in which VASP ended in another spin state, and those in which it gave no value. In 58 tests of r²SCAN, PBEsol and RPBE on small cells, these settings gave forces within 0.5% of those at 600 eV with the default cores.", "charge": {"at_the_core": 1, "in_the_perfect_crystal": 1}, "binding_energy_eV": {"r²SCAN": 1.19, "HSE06": 1.17, "dielectric-dependent r²SCAN hybrid": 1.21}, "agreement": "All find attraction. They span 0.04 eV, or 3% of their mean size.", "by_charge": {"+1": {"r²SCAN at the core": "2 Zn at 1.97–1.98 Å, 0.0 μB", "r²SCAN in the perfect crystal": "2 Zn at 2.00 Å, 0.0 μB", "binding_eV": {"r²SCAN": 1.19, "HSE06": 1.17}}, "0": {"r²SCAN at the core": "2 Zn at 1.96–1.98 Å, 1.0 μB", "r²SCAN in the perfect crystal": "2 Zn at 1.98 Å, 1.0 μB", "binding_eV": {"r²SCAN": 1.64}}, "−1": {"r²SCAN at the core": "2 Zn at 2.00–2.01 Å, 0.0 μB", "r²SCAN in the perfect crystal": "2 Zn at 1.99 Å, 0.0 μB", "binding_eV": {"r²SCAN": 1.4, "HSE06": 1.39}}, "−2": {"r²SCAN at the core": "2 Zn at 1.93–1.94 Å, 1.0 μB, but not stable while the clean core is neutral, so the core itself may hold these carriers", "r²SCAN in the perfect crystal": "not calculated"}, "−3": {"r²SCAN at the core": "2 Zn at 1.91–1.98 Å, 0.0 μB, but not stable while the clean core is neutral, so the core itself may hold these carriers", "r²SCAN in the perfect crystal": "leaves electrons in a band"}}, "charge_levels": {"about": "Transitions between the charges that count, in eV above the perfect crystal's valence edge, so with no shallow, hydrogen-like ones. HSE06 has only the charges that r²SCAN makes stable, or nearly so, in or near its gap, at the core or in the crystal. The core's are given only within the window in which the clean core stays neutral, as judged by the clean array's bands and by opening or forming a bond to trap two carriers, with like trials of one. Here it's narrowed by a deeper trap, which separate runs found by relaxing a guest's charged form without the guest.", "r²SCAN": {"crystal's_gap": 1.8, "in_the_perfect_crystal": {"+1/−1": 1.11}, "window": [0.12, 1.45], "at_the_core": {"+1/−1": 1.01}, "binding_eV_with_the_Fermi_level_at_the_window's_ends": [1.19, 1.4]}, "HSE06": {"crystal's_gap": 2.24, "in_the_perfect_crystal": {"+1/−1": 1.46}, "window": [0.3, 1.84], "at_the_core": {"+1/−1": 1.35}, "binding_eV_with_the_Fermi_level_at_the_window's_ends": [1.17, 1.39]}}, "by_place": {"about": "r²SCAN's binding at each unlike place that it relaxed, with the charge +1 there and in the perfect crystal.", "columns": ["x from the core's middle (Å)", "y", "the clean site's volume (% over the crystal's)", "nearest atoms", "binding (eV)"], "rows": [[3.9, -1.4, -2.1, "2 Zn at 1.97–1.98 Å", 1.19], [0.4, -1.3, 9.9, "2 Zn at 1.95–1.98 Å", 1.12], [0.2, -1.3, 9.9, "2 Zn at 1.91–2.03 Å", 1.07], [-11.5, 9.4, 0.2, "2 Zn at 2.00–2.01 Å", -0.02, "between the dislocations"]]}, "structures_in_r²SCAN": {"about": "Of the main states. Atoms are given in Å from the guest, with z along the line, and at the core y normal to {111}. The crystal's nearest neighbours are 2.65 Å apart. A Löwdin charge depends on its basis, and suits only a comparison of the two places.", "clean_core": {"period_ang": 4.32, "in_8.65_ang_of_line": {"rings_of_3_4_5_or_7_atoms": {}, "atoms_without_their_four_usual_neighbours": {"Te bonded to 3 Zn": 2, "Zn bonded to 3 Te": 2}}, "shortest_and_longest_bonds_ang": {"Zn–Te": [2.5, 2.8]}, "least_and_greatest_bond_angle_deg": [86, 134]}, "at_the_core": {"ang_from_the_core's_middle": 4.1, "clean_site's_Voronoi_volume_percent_over_the_crystal's": -2.1, "clean_site's_neighbours": {"Zn": 4}, "electron's_potential_energy_at_the_clean_site_over_the_far_atoms'_eV": 0.2, "nearest_atoms": "2 Zn at 1.97–1.98 Å", "ang_off_its_site": 0.99, "host_atoms_that_moved_over_0.3_bonds": 2, "Lowdin_charge_e": -0.75, "moment_added_to_the_cell_muB": 0.0, "charge_correction_eV": 0.07, "atoms": ["F 0.00 0.00 0.00", "Zn -1.50 1.21 -0.44", "Zn 0.36 -1.94 0.04", "Te -2.82 0.59 1.88", "Te -2.06 -2.95 -0.22", "Te 0.41 0.47 -3.56", "Zn 3.37 1.69 0.84", "Te 1.66 -2.76 2.29", "Te 1.74 -2.96 -1.96", "Te -3.04 0.62 -2.47", "Te -1.07 3.91 -0.37", "Zn -3.22 -2.06 1.95", "Te 4.09 0.59 -1.40", "Zn -3.30 -1.98 -2.41", "Zn -1.64 1.59 4.00", "Zn 0.51 -2.04 -4.17", "Zn 2.79 1.45 -3.57"]}, "in_the_perfect_crystal": {"nearest_atoms": "2 Zn at 2.00 Å", "ang_off_its_site": 0.92, "host_atoms_that_moved_over_0.3_bonds": 0, "Lowdin_charge_e": -0.76, "moment_added_to_the_cell_muB": 0.0, "charge_correction_eV": 0.07, "atoms": ["F 0.00 0.00 0.00", "Zn -1.34 0.41 -1.43", "Zn 1.91 0.41 0.43", "Te -0.33 -0.54 -3.67", "Te -1.59 3.03 -1.49", "Te 2.09 3.02 0.63", "Te 3.35 -0.54 -1.56", "Zn -0.37 -3.78 0.65", "Zn -1.91 0.56 3.31", "Te 3.20 -0.51 2.66", "Te -3.91 -0.50 -1.43", "Zn 0.89 3.95 -1.54", "Zn 2.16 0.36 -3.74", "Te -1.62 3.05 2.81", "Te 0.90 -4.08 -1.56"]}}, "run_times": ["r²SCAN relaxation of the host alone in the dipole's cell, with a search for lower electronic states, in our DFT code (576 atoms): 56 s on one H100.", "a search of a defect's sites and shapes, with the learned potential PET-MAD, 2 runs (576 atoms): 238 to 247 s each on 16 vCPUs (AMD EPYC 9755).", "r²SCAN relaxation of the defect in the dipole's cell, with a search for lower electronic states, in our DFT code, 29 runs (576 atoms): 54 to 319 s each on one H100.", "relaxations with a learned potential, and not DFT, 9 runs (576 atoms): 4 to 15 s each on one shared H100.", "r²SCAN relaxation of the host after the guest has left, in the dipole's cell, with a search for lower electronic states, in our DFT code, 9 runs (576 atoms): 64 to 118 s each on one H100.", "HSE06 single point of the defect in the dipole's cell, with a search for lower electronic states, in our DFT code, 4 runs (576 atoms): 131 to 147 s each on one H100.", "HSE06 single point of the host alone in the dipole's cell, with a search for lower electronic states, in our DFT code (576 atoms): 124 s on one H100.", "r²SCAN relaxation of carriers that the clean core traps, in the dipole's cell, with a search for lower electronic states, in our DFT code, 8 runs (576 atoms): 65 to 171 s each on one H100.", "HSE06 single point of carriers that the clean core traps, in the dipole's cell, with a search for lower electronic states, in our DFT code (576 atoms): 128 s on one H100.", "dielectric-dependent r²SCAN hybrid single point of the defect in the dipole's cell, with a search for lower electronic states, in our DFT code (576 atoms): 184 s on one H100.", "dielectric-dependent r²SCAN hybrid single point of the host alone in the dipole's cell, with a search for lower electronic states, in our DFT code (576 atoms): 191 s on one H100.", "r²SCAN relaxation of the host alone in the perfect supercell, with a search for lower electronic states, in our DFT code (576 atoms): 49 s on one H100.", "r²SCAN relaxation of the defect in the perfect supercell, with a search for lower electronic states, in our DFT code, 11 runs (576 atoms): 58 to 143 s each on one H100.", "HSE06 single point of the defect in the perfect supercell, with a search for lower electronic states, in our DFT code, 2 runs (576 atoms): 141 to 142 s each on one H100.", "HSE06 single point of the host alone in the perfect supercell, with a search for lower electronic states, in our DFT code (576 atoms): 127 s on one H100.", "dielectric-dependent r²SCAN hybrid single point of the defect in the perfect supercell, with a search for lower electronic states, in our DFT code (576 atoms): 191 s on one H100.", "dielectric-dependent r²SCAN hybrid single point of the host alone in the perfect supercell, with a search for lower electronic states, in our DFT code (576 atoms): 191 s on one H100."]}